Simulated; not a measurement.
{"formula": "LaPdGe3", "space_group": "P2/m", "property": "electric field gradients and quadrupole couplings", "method": {"name": "r²SCAN", "program": "our DFT code", "known_error": "In our tests on 74 crystals, 83 quadrupole couplings of various elements lay typically 10% from the measured ones, and within 25% four times in five, though small ones can be far off."}, "notes": ["The gradients are for atoms at rest. Vzz is the tensor's principal value of largest size. A coupling is the size of eQVzz/h, for the isotope's tabulated quadrupole moment Q (Stone, IAEA, INDC(NDS)-0833, 2021). A site's number counts its element's sites in the structure's order.", "The gradient at Pd is what is left of large parts that cancel. In our repeats of gradients over 0.3 × 10²¹ V/m² that passed our other checks, our DFT code's and VASP's sizes differed by over a quarter at 3 of 36 sites of Pd and 12 of 55 of Pt."], "caution": "Some of these results are doubtful; see the notes after them.", "structure": {"cell": {"a": 4.328, "b": 4.28, "c": 11.515, "beta": 100.78}, "sites": [["La", "2m", 0.1681, 0, 0.335], ["Pd", "2n", 0.4176, 0.5, 0.7796], ["Ge", "2m", 0.3753, 0, 0.8942], ["Ge", "2n", 0.0385, 0.5, 0.1083], ["Ge", "2n", 0.2793, 0.5, 0.5603]], "relaxed_in": "r²SCAN", "starting_structure": "a calculated one from the Alexandria database"}, "values": {"sites": {"La": {"Vzz_1e21_V_per_m2": -1.91, "asymmetry": 0.5, "Vzz_axis": "at 67° to its shortest bond (to Ge)", "isotope": "139La", "quadrupole_coupling_size_MHz": 9.53, "highest_NQR_line_MHz": 1.99}, "Pd": {"Vzz_1e21_V_per_m2": -4.94, "asymmetry": 0.03, "isotope": "105Pd", "quadrupole_coupling_size_MHz": 78.8, "highest_NQR_line_MHz": 23.6}, "Ge1": {"Vzz_1e21_V_per_m2": -7.3, "asymmetry": 0.62, "isotope": "73Ge", "quadrupole_coupling_size_MHz": 34.6, "highest_NQR_line_MHz": 5.58}, "Ge2": {"Vzz_1e21_V_per_m2": 8.61, "asymmetry": 0.99, "isotope": "73Ge", "quadrupole_coupling_size_MHz": 40.8, "highest_NQR_line_MHz": 6.23}, "Ge3": {"Vzz_1e21_V_per_m2": 10.0, "asymmetry": 0.15, "isotope": "73Ge", "quadrupole_coupling_size_MHz": 47.5, "highest_NQR_line_MHz": 7.9}}}, "ground_state": {"method": "r²SCAN", "program": "our DFT code", "energy_above_hull_meV_per_atom": 32, "magnetic_order": "none"}, "notes_on_the_results": {"notes": ["At Pd, Ge1, Ge2 and Ge3, a coarser mesh of k-points may change the gradient by up to a quarter, or by 0.04 × 10²¹ V/m² where it is small.", "Where the asymmetry is near 1, Vzz's sign and axis say little.", "The remaining notes are on the crystal's structure and ground state.", "Another structure of this formula, one built by analogy with a form of LaNiGe₃, in space group I4mm, lies 30 meV per atom below the crystal."]}, "run_times": {"this_property": ["Our DFT code, r²SCAN single point with electric field gradients, 2 runs (10 atoms): 35 s (960 k-points) and 73 s (1,920 k-points) on 16 vCPUs (Intel Xeon)."]}}